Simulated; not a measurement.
{"formula": "Ba3Pd8In", "space_group": "R3m", "property": "relaxed structure and formation energy", "method": {"name": "r²SCAN", "program": "dft", "known_error": "On alloys and other crystals with few anions or none in our tests, it missed measured formation enthalpies by 0.05 eV per atom and volumes by 1.5% on average. Its competing phases and elements may have used any of our builds. Put on one zero, their energies agreed within 0.13 meV per atom in nine of ten, but about one magnetic run in fifty ended in another state."}, "notes": ["A learned potential took the relaxation's first steps, and DFT finished it. No distortion of lower symmetry was looked for, except any that an order of spins or orbitals brings, so the crystal may be unstable against one.", "The hull is built from a list of measured and predicted phases of these elements, in the same method. Most of those were relaxed by a learned potential and then loosely by DFT, which in a few left the potential's cell as it was.", "In our tests the cohesive energies of 22 transition metals missed by 0.4 eV per atom on average, and a compound carries its elements' errors in proportion.", "The states at the Fermi level are averaged over about 0.1 eV.", "A label such as Ba1 counts that element's sites, in the structure's order.", "The formation energy is relative to bcc Ba, fcc Pd (ferromagnetic in r²SCAN, unlike the real metal; the moments lower that metal by about 10 meV per Pd atom) and tetragonal In.", "Our list of phases has no other structure of this formula, so none was compared."], "structure": {"cell": {"a": 5.593, "c": 27.424}, "sites": [["Ba", "3a", 0, 0, 0], ["Ba", "3a", 0, 0, 0.1264], ["Ba", "3a", 0, 0, 0.5055], ["Pd", "3a", 0, 0, 0.3139], ["Pd", "3a", 0, 0, 0.8147], ["Pd", "9b", 0.1661, 0.8339, 0.9004], ["Pd", "9b", 0.1688, 0.8312, 0.3951], ["In", "3a", 0, 0, 0.6292]], "relaxed_in": "r²SCAN", "before_relaxation": {"source": "a calculated one from the Alexandria database", "space_group": "R3m", "cell": {"a": 5.658, "c": 27.756}, "sites": [["Ba", "3a", 0, 0, 0], ["Ba", "3a", 0, 0, 0.1266], ["Ba", "3a", 0, 0, 0.5065], ["Pd", "3a", 0, 0, 0.3141], ["Pd", "3a", 0, 0, 0.815], ["Pd", "9b", 0.1663, 0.8337, 0.9005], ["Pd", "9b", 0.1687, 0.8313, 0.3955], ["In", "3a", 0, 0, 0.6299]]}}, "values": {"formation_energy_eV_per_atom": -0.556, "energy_above_hull_meV_per_atom": 72, "cohesive_energy_eV_per_atom": 4.0, "band_gap_eV": 0.0, "states_at_fermi_level_per_eV_per_atom": 0.4, "unenhanced_sommerfeld_coefficient_mJ_per_K2_per_mol_of_atoms": 0.95, "density_g_per_cm3": 9.24, "volume_Å3_per_atom": 20.63, "magnetic_order": "none", "dimensions_of_bonding": 3, "is_polar": true, "nearest_neighbours_Å": {"Pd–Pd": 2.73, "Pd–In": 3.15, "Ba–Pd": 3.17}, "neighbours": {"Ba1": "12 Pd (3 at 3.17 and 9 at 3.27 Å), 3 In at 3.39 Å and 1 Ba at 3.47 Å", "Ba2": "12 Pd (3 at 3.28, 6 at 3.31 and 3 at 3.36 Å) and 4 Ba (3 at 3.46 and 1 at 3.47 Å)", "Ba3": "12 Pd (6 at 3.27, 3 at 3.30 and 3 at 3.44 Å), 1 In at 3.39 Å and 3 Ba at 3.46 Å", "Pd1": "6 Pd (3 at 2.73 and 3 at 2.76 Å), 3 In at 3.27 Å and 3 Ba at 3.27 Å [icosahedron]", "Pd2": "6 Pd at 2.85 Å and 6 Ba (3 at 3.28 and 3 at 3.30 Å) [icosahedron]", "Pd3": "6 Pd at 2.73 to 2.85 Å, 4 Ba (1 at 3.17, 2 at 3.27 and 1 at 3.36 Å) and 2 In at 3.27 Å [icosahedron]", "Pd4": "6 Pd (3 at 2.76, 2 at 2.83 and 1 at 2.85 Å), 1 In at 3.15 Å and 5 Ba (2 at 3.27, 2 at 3.31 and 1 at 3.44 Å) [icosahedron]", "In": "12 Pd (3 at 3.15 and 9 at 3.27 Å) and 4 Ba at 3.39 Å"}, "lowest_mixture_of_other_formulas": [{"formula": "BaPd2", "space_group": "Fd-3m", "share_of_atoms": 0.75, "formation_energy_eV_per_atom": -0.648, "structure_is_from": "the Materials Project"}, {"formula": "Pd2In", "space_group": "Pnma", "share_of_atoms": 0.25, "formation_energy_eV_per_atom": -0.566, "structure_is_from": "the Materials Project"}], "energy_above_that_mixture_meV_per_atom": 72}, "notes_on_the_results": {"notes": ["No lower state came from starting with parallel spins."]}, "run_times": {"relaxation_and_ground_state": ["The learned potential PET-MAD, first guess at the structure, which DFT may not use (12 atoms): 11 s on 4 vCPUs (AMD EPYC).", "r²SCAN single point, 5 runs (12 atoms): from 24 s (196 k-points, light settings) to 54 s (196 k-points, spin-polarised, light settings) on 4 vCPUs (Intel Xeon), summing to 3.5 min.", "r²SCAN relaxation (12 atoms, 196 k-points, 5 steps): 35 s on 16 vCPUs (Intel Xeon).", "r²SCAN single point with band energies (12 atoms, 196 k-points, bands at 98 k-points): 21 s on 16 vCPUs (Intel Xeon).", "Together these used 30 vCPU-minutes."]}}